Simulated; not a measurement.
{"formula": "CaFeSi2O6", "space_group": "C2/c", "property": "core-level shift in X-ray photoemission", "of": {"line": "O 1s", "reference": "IrO₂, in space group 136"}, "method": {"name": "r²SCAN without a U or spin–orbit coupling, with a core electron taken out of one atom in a supercell of 80 atoms, and the valence electrons relaxed (ΔSCF). Our own script subtracts the reference crystal's result", "program": "VASP 6.6.1, with our DFT code and pydefect 0.10.1 for a charged supercell's images", "known_error": "Our only tests on magnets were ten lines of Fe, Co, Ni, NiO, Co₃Sn₂S₂, CuBi₂O₄ and VN (to which r²SCAN gives moments), of which divalent Cu's lay 1.5 eV below the measured one, and the others from 0.7 below to 0.4 above, while in ionic oxides without moments most lines were about 1 eV too high."}, "notes": ["The spins were started in the crystal's antiferromagnetic order, but without its U. The reference, IrO₂, is calculated with no moments allowed, so any shift includes what the moments themselves do.", "The hole leaves the supercell charged. The screening part includes a correction of +0.64 eV for its periodic images, with the electrons' permittivity of 3.2 to 3.4 that our DFT code gives in PBEsol+U.", "Counted from the valence band's top, as the known error's measurements of such crystals are too, a shift tells as much of that top as of the atom's charge. Counted from the Fermi level, as most spectra are, the line would lie higher by up to that top's real distance from the conduction band. The top is r²SCAN's, whose error differs between kinds of state, so a small shift between two crystals with unlike tops may be the functional's.", "The sites of O are numbered as the structure lists them, and a value without a site is the mean over its atoms.", "A positive shift is a higher binding energy than the reference's. The initial-state part is from the level's depth in the ground state, and the screening part is positive where the hole is screened less well than in the reference. Satellites, vibrations and surfaces are left out.", "The level's depth is from the crystal's own cell, and the screening part from two runs of the supercell with the same settings, with the hole and without. There the hole's atom is a species of its own, and the others may have softer PAW files.", "The reference was calculated at its measured structure.", "The remaining notes are on the crystal's structure and ground state.", "In our tests on oxides, the gap in r²SCAN with a U missed measured ones by 0.5 eV on average, and was about as often too wide as too narrow.", "r²SCAN+U can choose the wrong magnetic order, or give one to a crystal that really has none."], "structure": {"cell": {"a": 9.848, "b": 9.034, "c": 5.256, "beta": 104.67}, "sites": [["Ca", "4e", 0, 0.1999, 0.25], ["Fe", "4e", 0, 0.5912, 0.25], ["Si", "8f", 0.2117, 0.0926, 0.7658], ["O", "8f", 0.1199, 0.4085, 0.1546], ["O", "8f", 0.1359, 0.2461, 0.6751], ["O", "8f", 0.1499, 0.0197, 0.006]], "relaxed_in": "r²SCAN+U (U = 2.5 eV on Fe)", "starting_structure": "a measured one from the Crystallography Open Database"}, "values": {"binding_energy_from_the_valence_band_top_eV": 532.58, "binding_energy_shift_eV": 2.58, "initial_state_part_eV": 0.14, "screening_part_eV": 2.44, "binding_energy_from_the_valence_band_top_by_site_eV": {"O1": 532.22, "O2": 531.8, "O3": 533.73}, "binding_energy_shift_by_site_eV": {"O1": 2.22, "O2": 1.8, "O3": 3.73}, "initial_state_part_by_site_eV": {"O1": -0.07, "O2": -0.53, "O3": 1.01}, "screening_part_by_site_eV": {"O1": 2.29, "O2": 2.33, "O3": 2.71}, "counted_from": "the valence band's top", "reference_counted_from": "the Fermi level"}, "ground_state": {"method": "r²SCAN+U", "program": "our DFT code", "energy_above_hull_meV_per_atom": 0, "magnetic_order": "antiferromagnetic"}, "run_times": {"this_property": ["Our DFT code, PBEsol+U DFPT permittivity and Born charges with their ground state (40 atoms, 72 k-points, 192-point k-mesh for the field's response in a reduced basis, spin-polarised): 13 min on 32 vCPUs (AMD EPYC).", "pydefect, image-charge correction: 2 s on 4 vCPUs (AMD EPYC).", "Its runs, timed or not, include those on its reference."]}}